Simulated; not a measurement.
{"formula": "Ba2BiRuO6", "space_group": "Fm-3m", "property": "dielectric response", "method": {"name": "r²SCAN finite displacements for the vibrations and the Born charges, by forces and Berry phases, and HSE06 perturbation theory for the electronic permittivity, at 0 K, in its magnetic order and averaged over that order's domains", "program": "dft", "known_error": "In our tests of this method on magnetic insulators in which HSE06 gave a value, most of them with a U, the electronic permittivity was typically 5% from the measured one (12 crystals, whose mean errors reached 10%), and the static one typically 7% (15, many measured at room temperature, whose mean errors reached 21%), but no tested crystal had a moment on a 4d or 5d metal."}, "notes": ["Perturbation theory here doesn't take r²SCAN with spin, so the electronic permittivity is HSE06's, on the same structure.", "The indices and the reflectance, at normal incidence, hold well below the gap and above the vibrations, and the polarisability is by Clausius and Mossotti's relation.", "Tensors have x along a and y in the plane of a and b, and a Born tensor is that of the atom at its site's listed position, with a row for each direction of the field.", "The listed frequencies are harmonic, at Γ and transverse, with each degenerate set given once, and a negative one is imaginary. Stability away from Γ wasn't calculated.", "The values leave out spin–orbit coupling.", "The remaining notes are on the crystal's structure and ground state.", "With spin–orbit coupling a gap in r²SCAN is usually too narrow, so it needn't be nearer the real one than the gap without.", "The magnetic orders were compared without spin–orbit coupling, which is strong on Ru, and can change which is lowest.", "r²SCAN can choose the wrong magnetic order, or give one to a crystal that really has none."], "caution": "Some of these results are doubtful; see the notes after them.", "structure": {"cell": {"a": 8.487}, "sites": [["Ba", "8c", 0.25, 0.25, 0.25], ["Bi", "4a", 0, 0, 0], ["Ru", "4b", 0.5, 0.5, 0.5], ["O", "24e", 0.2691, 0, 0]], "relaxed_in": "r²SCAN", "starting_structure": "a calculated one from the Alexandria database"}, "values": {"static_permittivity": null, "electronic_permittivity": 6.92, "ionic_permittivity": null, "refractive_index": 2.63, "principal_refractive_indices": [2.631, 2.631, 2.631], "birefringence": 0.0, "reflectance_below_the_gap": 0.202, "electronic_polarisability_Å3_per_formula_unit": 24.2, "static_permittivity_tensor": null, "electronic_permittivity_tensor": [[6.92, 0, 0], [0, 6.92, 0], [0, 0, 6.92]], "born_charges_e": [{"site": "Ba", "mean": 2.78}, {"site": "Bi", "mean": 6.78}, {"site": "Ru", "mean": 7.71}, {"site": "O", "mean": -3.34, "tensor": [[-6.89, 0, 0], [0, -1.56, 0], [0, 0, -1.56]]}], "infrared_active_frequencies_cm-1": [85, 114, 306, 378], "permittivity_that_each_adds": null, "other_optical_frequencies_cm-1": [-86, 90, 189, 322, 528, 706], "highest_polar_longitudinal_frequency_cm-1": 672}, "ground_state": {"method": "r²SCAN", "program": "dft", "energy_above_hull_meV_per_atom": 0, "magnetic_order": "antiferromagnetic"}, "notes_on_the_results": {"notes": ["The static permittivity is too unsure to count as a result. A vibration at Γ is imaginary, at 86i cm⁻¹, so in r²SCAN the crystal would distort, unless zero-point motion or heat holds it. The ions' response holds only at a minimum. Moving the atoms along the vibration at 86i cm⁻¹ would lower the space group to I4/m, R-3 or C2/m, or further, depending on how its components are combined. As calculated, the static permittivity would be 108.", "The lowest optical vibration's kinetic energy is 100% O, and the highest one's 100% O.", "Where the gap without exact exchange is narrow or closed, as it is here, HSE06's electronic permittivity can be far off.", "Whether it has a gap depends on its magnetic state, since it is a metal in at least one other that was tried.", "The structure's symmetry forbids piezoelectricity.", "For comparison, the crystal was relaxed again and calculated wholly in PBEsol, with a U of 3.5 eV on Ru. Its volume there is 1.6% smaller. Its gap on the k-mesh is then 0.84 eV. That gives a mean electronic permittivity of 8.72 and no firm static one, with the lowest vibration at 108i cm⁻¹. That relaxation, and any run in PBEsol with phonons or Berry phases, count in this record's times, but not in its values.", "The remaining notes are on the crystal's structure and ground state.", "Without a U, the gap in r²SCAN of a compound with moments on an open d shell can be several times too narrow."]}, "run_times": {"this_property": ["r²SCAN finite-difference Γ-point phonons with their ground state (20 atoms, 72 k-points, spin-polarised): 2.8 min on 16 vCPUs (Intel Xeon).", "r²SCAN single point with Berry-phase polarisation, 13 runs (20 atoms, 180 k-points, spin-polarised): 9 to 86 s each on 16 vCPUs, summing to 7.2 min.", "HSE06 single point (20 atoms, 36 k-points, spin-polarised): 71 s on 16 vCPUs (Intel Xeon).", "HSE06 DFPT permittivity and Born charges with their ground state (20 atoms, 36 k-points, further k-points of its own for the field's response, spin-polarised): 27 min on 32 vCPUs (Intel Xeon).", "PBEsol+U single point, 2 runs (20 atoms, spin-polarised): 13 s (36 k-points) and 25 s (150 k-points) on 4 vCPUs (AMD EPYC).", "PBEsol+U single point (20 atoms, 256 k-points, spin-polarised): 12 s on 16 vCPUs (AMD EPYC).", "PBEsol+U relaxation (20 atoms, 36 k-points, spin-polarised, 5 steps): 21 s on 4 vCPUs (AMD EPYC).", "PBEsol+U relaxation (20 atoms, 64 k-points, spin-polarised, 3 steps): 12 s on 16 vCPUs (AMD EPYC).", "PBEsol+U single point with band energies, 2 runs (20 atoms, 150 k-points, spin-polarised): 16 s (bands at 15 k-points) and 21 s (bands at 68 k-points) on 16 vCPUs (AMD EPYC).", "PBEsol+U DFPT Γ-point phonons, permittivity and Born charges with their ground state (20 atoms, 150 k-points, further k-points of its own for the field's response, spin-polarised): 3.9 min on 16 vCPUs (AMD EPYC).", "Together these used 19 vCPU-hours."]}}